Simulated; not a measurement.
{"formula": "YP3O9", "space_group": "P2_1/m", "property": "surface energy and band edges", "of": {"face": "(1 0 -1)", "termination": "2 O, with 2 O at 0.77 Å beneath it as cut"}, "method": {"name": "r²SCAN on a slab, with HSE06 for the band edges that are marked so", "program": "dft", "known_error": "In our tests on ten faces, ionisation energies were on average 0.4 eV off in HSE06 and 0.8 in r²SCAN, and up to 1.1 and 1.7 too low (MgO), and seven faces' affinities 0.3 and 0.4 eV off on average, and up to 0.9 and 1.2; the surface energy is untested."}, "notes": ["The band edges are the crystal's own, and leave out the face's states in the gap.", "The cut isn't flat, but goes round some atoms.", "The cut breaks 6.4 Y–O (2.24 to 2.26 Å) bonds per nm², for the two new faces together.", "The slab is bare and stoichiometric. A learned potential (PET-OMat) chose its cut and starting positions, from which r²SCAN relaxed it, with its middle held. A reconstruction may have been missed.", "The remaining notes are on the crystal's structure and ground state.", "The gap in r²SCAN is typically 20 to 30% too narrow, by our tests."], "caution": "Some of these results are doubtful; see the notes after them.", "structure": {"cell": {"a": 7.008, "b": 9.714, "c": 11.047, "beta": 91.86}, "sites": [["Y", "2e", 0.1731, 0.25, 0.4633], ["Y", "2e", 0.3117, 0.25, 0.9815], ["P", "2e", 0.6851, 0.25, 0.3727], ["P", "2e", 0.8224, 0.25, 0.8949], ["P", "4f", 0.2663, 0.0102, 0.2326], ["P", "4f", 0.3271, 0.0339, 0.716], ["O", "2e", 0.4904, 0.25, 0.4228], ["O", "2e", 0.626, 0.25, 0.9424], ["O", "2e", 0.8524, 0.25, 0.4595], ["O", "2e", 0.989, 0.25, 0.9816], ["O", "4f", 0.1492, 0.0864, 0.32], ["O", "4f", 0.151, 0.6251, 0.1974], ["O", "4f", 0.2292, 0.0911, 0.6057], ["O", "4f", 0.2804, 0.0902, 0.8363], ["O", "4f", 0.2959, 0.6279, 0.723], ["O", "4f", 0.3279, 0.0839, 0.122], ["O", "4f", 0.449, 0.5503, 0.3052]], "relaxed_in": "r²SCAN", "starting_structure": "a measured one from the Crystallography Open Database", "slab": {"atoms": 156, "thickness_A": 18.0, "surface_cell": {"a": 9.71, "b": 12.89, "gamma": 90.0}}}, "values": {"surface_energy_J_per_m2": 0.94, "ionisation_energy_eV": 8.75, "electron_affinity_eV": 2.12, "ionisation_energy_hse06_eV": 9.63, "electron_affinity_hse06_eV": 1.84, "gap_at_face_eV": 3.45, "filled_surface_states_above_valence_top_eV": 1.6, "empty_surface_states_below_conduction_bottom_eV": 1.58, "tensile_surface_stress_averaged_over_directions_N_per_m": -0.2, "outer_atoms_move_out_from_slab_middle_A": {"O": 0.18}}, "ground_state": {"method": "r²SCAN", "program": "dft", "energy_above_hull_meV_per_atom": 0, "magnetic_order": "none"}, "notes_on_the_results": {"notes": ["The gap is wider than any in our tests, so the band edges may be off by more than in those.", "Another cut of this face gives 0.96 J/m²."]}, "run_times": {"this_property": ["The learned potential PET-OMat, first guess at the structure, which DFT may not use (52 atoms): 16 s on 4 vCPUs (AMD EPYC).", "The learned potential PET-OMat, screening and relaxations of candidate slabs, 4 runs: from 4.7 min (at most 128 atoms, 1 face) to 31 min (at most 200 atoms, 6 faces) on 16 vCPUs, summing to 62 min.", "r²SCAN relaxation in a fixed cell, 10 runs (cell with vacuum): from 25 s (52 atoms, 6 k-points, 6 steps) to 2.0 min (156 atoms, 4 k-points, 10 steps) on 16 vCPUs (AMD EPYC), summing to 12 min.", "r²SCAN single point, 16 runs: from 13 s (52 atoms, 24 k-points) to 82 s (156 atoms, 6 k-points, cell with vacuum) on 16 vCPUs, summing to 9.2 min.", "r²SCAN single point, 2 runs (52 atoms, 4 k-points, cell with vacuum): 31 to 32 s each on 4 vCPUs (AMD EPYC).", "r²SCAN single point with band energies, 6 runs: from 9 s (52 atoms, 12 k-points, bands at 1 k-point) to 2.5 min (156 atoms, 6 k-points, bands at 12 k-points, cell with vacuum) on 16 vCPUs (AMD EPYC), summing to 8.9 min.", "HSE06 single point with band energies (52 atoms, 12 k-points, bands at 1 k-point): 28 s on 32 vCPUs (AMD EPYC).", "HSE06 single point, 5 runs (cell with vacuum): from 56 s (52 atoms, 4 k-points) to 3.2 min (104 atoms, 4 k-points) on 16 vCPUs (AMD EPYC), summing to 8.5 min.", "Together these used 27 vCPU-hours.", "These runs were for 5 cuts of its faces together."]}}